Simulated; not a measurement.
{"formula": "MgHg2Se3", "space_group": "Imm2", "property": "band gap", "method": {"name": "HSE06, without phonons or spin–orbit coupling, but for the values that name the coupling", "program": "dft"}, "notes": ["The change that spin–orbit coupling makes to the gap is from HSE06 made self-consistent with it.", "In our tests on 16 gaps under 4 eV, HSE06 with the coupling was 0.2 eV narrower than measured on average, and it can be 1 eV narrower in an ionic crystal."], "structure": {"cell": {"a": 4.312, "b": 12.858, "c": 6.047}, "sites": [["Mg", "2a", 0, 0, 0], ["Hg", "4d", 0, 0.3346, 0.0052], ["Se", "2b", 0, 0.5, 0.271], ["Se", "4d", 0, 0.162, 0.2475]], "relaxed_in": "r²SCAN+rVV10", "starting_structure": "a calculated one from the Alexandria database"}, "values": {"band_gap_eV": 0.97, "gap_type": "direct", "valence_top_at": "Γ", "conduction_bottom_at": "Γ", "least_direct_gap_eV": 0.97, "band_gap_with_spin_orbit_eV": 0.87, "least_direct_gap_with_spin_orbit_eV": 0.87}, "ground_state": {"method": "r²SCAN+rVV10", "program": "dft", "energy_above_hull_meV_per_atom": 36, "band_gap_eV": 0.49, "band_gap_with_spin_orbit_eV": 0.41, "magnetic_order": "none"}, "notes_on_the_results": {"on_the_method": {"known_error": "In our tests on 27 semiconductors to which it gave under 1 eV, HSE06 missed the measured gap by 0.2 eV on average."}}, "run_times": {"this_property": ["HSE06 single point, 2 runs (6 atoms): 26 s (32 k-points) and 59 s (135 k-points) on 16 vCPUs.", "HSE06+SOC single point (6 atoms, 32 k-points): 1.9 min on 16 vCPUs (AMD EPYC).", "Together these used 53 vCPU-minutes."]}}